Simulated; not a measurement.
{"formula": "La3SbO3", "space_group": "C2/m", "property": "point defect", "of": {"defect": "Mg on La's site", "site": ["La", "4i", 0.1279, 0, 0.8989]}, "method": {"name": "HSE06 supercell at one k-point, with the atoms held where r²SCAN left them after a search in PBEsol, and corrected for its size", "program": "VASP 6.6.1, with our DFT code for the band gap and the permittivities, and pydefect 0.10.1 for the correction"}, "notes": ["Only the nearest neighbours are listed, so longer bonds may be left out."], "caution": "Some of these results are doubtful; see the notes after them.", "values": {"host_band_gap_eV": 1.3, "stable_charges": [0, -1], "further_charges_may_be_stable": true, "transition_levels": [{"charges": "0/-1", "above_valence_band_eV": null, "below_conduction_band_eV": null}]}, "structure": {"cell": {"a": 13.893, "b": 4.123, "c": 12.379, "beta": 118.66}, "sites": [["La", "4i", 0.1192, 0, 0.4442], ["La", "4i", 0.1279, 0, 0.8989], ["La", "4i", 0.3462, 0, 0.7933], ["Sb", "4i", 0.377, 0, 0.317], ["O", "4i", 0.064, 0, 0.2024], ["O", "4i", 0.3104, 0, 0.589], ["O", "4i", 0.3392, 0, 0.9883]], "relaxed_in": "r²SCAN", "starting_structure": "a measured one from the Crystallography Open Database"}, "ground_state": {"method": "r²SCAN", "program": "our DFT code", "energy_above_hull_meV_per_atom": 0, "magnetic_order": "none"}, "notes_on_the_results": {"notes": ["Charges from +1 to −1 were calculated, in a supercell of 70 atoms whose images lie 12.4 Å apart. There, at one mean-value k-point, away from Γ, VASP relaxed eleven defect structures with PBEsol, and then, with r²SCAN, the best at each charge that the defect held. A relaxation stops, often at its first step in the second functional, once it is predicted to gain under 4 meV more in the first or 8 meV in the second, and that gain is counted. One that runs out of steps may have up to 50 meV left. The size correction (after Kumagai and Oba) uses a static permittivity of 23 to 31 by axis. Of three sites it is on the one that is lowest at a charge of −1, by 0.28 and 0.62 eV in PBEsol. Its other charges were started only there, and on another site its levels may differ.", "VASP then ran HSE06 on two of the defect's structures and on the perfect cell, with the atoms held. Those are the states that were stable in r²SCAN or might become so, and the hybrid hasn't tested any other charge. The valence-band top is the perfect cell's highest level, moved by r²SCAN's step from its k-point to the true top, and the gap of 1.3 eV is HSE06's by our DFT code. These values leave out spin–orbit coupling, which narrows the ground state's gap by 0.03 eV.", "As the Fermi level rises through the gap, the defect's charge goes from 0 to −1. (0/−1) isn't settled: at a charge of 0, not every starting structure settled in the search for a distortion that traps its hole. It isn't known whether the defect can turn positive.", "Counting from the valence-band top, the study from r²SCAN's energies, in the same gap, has (0/−1) not settled.", "At a charge of −1, it has 2 O at 1.98 to 2.07 Å and 2 Sb at 2.87 to 3.15 Å, where La had 4 O at 2.34 to 2.59 Å and 2 Sb at 3.35 Å (of which 2 O are now 3.40 to 3.92 Å away), and lies 0.7 Å off the site, and one O atom has moved 0.9 Å away from the defect's site.", "In HSE06 some of the charge is in a band at a charge of 0, so that state is left out.", "Much of the conduction-band bottom lies on La, whose 4f levels r²SCAN misplaces, so the defect's levels are less sure than usual.", "These further numbers aren't settled. A state at a charge of 0 isn't counted, since some of the charge is in a band. If it is counted, then by HSE06's own states, at 0 and −1, (0/−1) lies 0.17 eV above the valence-band top. The energy of so spread a hole depends on the cell. At its one k-point, the perfect crystal's highest filled level lies 0.03 eV below the valence-band top, and the hole gains up to 0.08 eV by exchange with itself.", "The remaining notes are on the crystal's structure and ground state.", "At its size, the gap in r²SCAN is typically 20 to 40% too narrow, by our tests, and can be under half the real one."], "on_the_method": {"known_error": "Only two deep acceptors' levels were checked, which were 0.06 and 0.13 eV deeper than measured."}}, "run_times": {"this_property": ["Our DFT code, HSE06 single point with band energies (14 atoms, 54 k-points, bands at 4 k-points): 6.5 min on 16 vCPUs (AMD EPYC).", "Our DFT code, r²SCAN single point with band energies (14 atoms, 100 k-points, bands at 4 k-points): 23 s on 4 vCPUs (AMD EPYC).", "Our DFT code, r²SCAN DFPT Γ-point phonons, permittivity and Born charges with their ground state (14 atoms, 80 k-points, 405-point k-mesh for the density and further k-points of its own for the field's response): 3.0 min on 16 vCPUs (AMD EPYC).", "pydefect, finite-size charge corrections, 10 runs: 2 to 3 s each on 4 vCPUs, summing to 23 s.", "Its runs, timed or not, include those on the perfect crystal, and the semilocal search for the defect's structures."]}}